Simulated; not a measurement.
{"formula": "Ca2MnPt4Ga3", "space_group": "P-4m2", "property": "plasma frequency and Fermi velocity", "method": {"name": "r²SCAN", "program": "The DFT code and BoltzTraP2 26.3.1", "known_error": "In our tests on 28 metals, its plasma frequencies missed the measured ones by 13% in the median and were mostly too high, most of all in the magnets Fe and FeSn, at 1.7 and 2.6 times the measured."}, "notes": ["BoltzTraP2 interpolated the bands from 918 irreducible k-points. The sums over the Fermi surface are at 300 K, without spin–orbit coupling. The plasma frequency is Drude's, unscreened. All electrons are taken to have one mean free path λ, which isn't calculated. Correlations that make electrons heavier are left out.", "These are the figures of the magnetic order that is given, and can change much with that order.", "The remaining notes are on the crystal's structure and ground state.", "r²SCAN can give a metal moments that are too large, or that the real one lacks, and can choose the wrong order."], "structure": {"cell": {"a": 4.125, "c": 10.948}, "sites": [["Ca", "2g", 0, 0.5, 0.2534], ["Mn", "1a", 0, 0, 0], ["Pt", "1c", 0.5, 0.5, 0.5], ["Pt", "1d", 0, 0, 0.5], ["Pt", "2g", 0, 0.5, 0.8594], ["Ga", "1b", 0.5, 0.5, 0], ["Ga", "2g", 0, 0.5, 0.6328]], "relaxed_in": "r²SCAN", "starting_structure": "a calculated one from the Alexandria database"}, "values": {"plasma_frequency_eV": 2.7, "rms_fermi_velocity_1e5_m_per_s": 3.84, "resistivity_times_mean_free_path_1e-16_ohm_m2": 27.7, "lowest_plasma_frequency_eV": 2.37, "highest_plasma_frequency_eV": 2.86, "resistivity_times_mean_free_path_along_best_axis_1e-16_ohm_m2": 24.9, "resistivity_times_mean_free_path_along_worst_axis_1e-16_ohm_m2": 35.7}, "ground_state": {"method": "r²SCAN", "program": "dft", "energy_above_hull_meV_per_atom": 9, "magnetic_order": "antiferromagnetic"}, "notes_on_the_results": {"notes": ["The plasma frequency is 2.86 eV in the ab plane and 2.37 along c, with a root mean square of 2.70. On their own k-mesh, these sums have 0.35 states per eV and atom at the Fermi level.", "The resistivity times λ is 24.9 × 10⁻¹⁶ Ω m² in the ab plane and 35.7 along c, with a harmonic mean of 27.7."]}, "run_times": {"this_property": ["r²SCAN single point with band energies, 11 runs (20 atoms, 243 k-points, spin-polarised): from 52 s (bands at 30 k-points) to 4.4 min (bands at 387 k-points) on 16 vCPUs (AMD EPYC), summing to 34 min.", "BoltzTraP2, band interpolation and Boltzmann transport, 5 runs (20 atoms, 16 bands): from 4 s (30 irreducible k-points) to 11 s (918 irreducible k-points) on 4 vCPUs (AMD EPYC), summing to 30 s.", "Together these used 9.2 vCPU-hours."]}}